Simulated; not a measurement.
{"formula": "Pb", "space_group": "Fm-3m", "property": "the elastic constants, and the bulk, shear and Young's moduli, in HSE06+D3", "method": {"name": "small strains in HSE06, starting from the crystal as relaxed in HSE06+D3", "program": "dft", "run_in": "HSE06+D3", "as_run": ["The DFT code strained the relaxed crystal in HSE06+D3. Its stresses are corrected for a coarse k-mesh by runs of r²SCAN+rVV10. r²SCAN has next to no gap there, so that correction is rough."], "in_general": "The crystal is relaxed in HSE06, with D3 dispersion if its ground state is in HSE06+D3 or has layers, chains or molecules, and strained slightly along each independent direction, in its magnetic order. Each cell's atoms are relaxed on a coarse k-mesh, and r²SCAN's change of stress on a fine one corrects for that, except in magnetic, correlated or nearly gapless insulators. The moduli are Hill's means at 0 K. The DFT code relaxes the crystal and each strained cell's atoms, and gives the stresses. Our own scripts combine them and fit the constants."}, "caution": "Some of these results are doubtful; see the notes after them.", "values": {"bulk_modulus_in_HSE06+D3_in_GPa": 55, "shear_modulus_in_HSE06+D3_in_GPa": 13, "Young's_modulus_in_HSE06+D3_in_GPa": 36}, "structure": {"cell": {"a": 4.861}, "sites": [["Pb", "4a", 0, 0, 0]], "relaxed_in": "HSE06+D3", "starting_structure": "a measured one from the Crystallography Open Database"}, "notes_on_the_results": {"notes": ["The DFT code strained the relaxed crystal in HSE06+D3. Its stresses are corrected for a coarse k-mesh by runs of r²SCAN+rVV10. r²SCAN has next to no gap there, so that correction is rough.", "Elastic constants in GPa (atoms relaxed under strains of about 2%): C₁₁ = 62.4, C₁₂ = 51.7, C₄₄ = 23.2.", "A polycrystal, by Hill's mean: bulk modulus 55.3 GPa, shear modulus 13.0 GPa, Young's modulus 36.1 GPa, Poisson's ratio 0.39. The crystal is so anisotropic that the mean is only a rough guide, since Reuss's and Voigt's bounds put the shear modulus between 9.9 and 16.0 GPa.", "With 2,744 k-points on the coarse mesh in place of 1,728, the bulk and shear moduli are 55.4 and 15.7 GPa, and single strains' stiffnesses move by up to 46%.", "Held at the hybrid's lattice and not its own, and with its atoms relaxed, r²SCAN+rVV10 gives a bulk modulus of 62.9 GPa and a shear modulus of 14.5 GPa."], "on_the_method": {"caveats": ["With 2,744 k-points on the coarse mesh in place of 1,728, the bulk and shear moduli are 55.4 and 15.7 GPa, and single strains' stiffnesses move by up to 46%."]}}, "run_times": {"this_calculation": ["r²SCAN+rVV10 relaxation in a fixed cell for the elastic constants (1 atom, 24×24×24 k-mesh, 1 step): 6 s on 4 vCPUs (AMD EPYC).", "r²SCAN+rVV10 relaxation in a fixed cell for the elastic constants, 2 runs (1 atom, 24×24×24 k-mesh, 1 step): 7 s each on 16 vCPUs (AMD EPYC).", "HSE06+D3 relaxation in a fixed cell for the elastic constants, 2 runs (1 atom, 12×12×12 k-mesh, 1 step): 49 to 76 s each on 16 vCPUs.", "r²SCAN+rVV10 single point for the elastic constants, 6 runs (1 atom): from 2 s (12×12×12 k-mesh) to 15 s (24×24×24 k-mesh) on 4 vCPUs, summing to 38 s.", "HSE06+D3 single point for the elastic constants, 2 runs (1 atom, 14×14×14 k-mesh): 82 to 83 s each on 16 vCPUs (Intel Xeon).", "Together these used 84 vCPU-minutes."]}}